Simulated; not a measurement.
{"formula": "GdY(PO4)2", "space_group": "I-4m2", "property": "refractive index and optical absorption", "method": {"name": "r²SCAN by independent particles, moved to HSE06's gap, without excitons, local fields, phonons or spin–orbit coupling", "program": "dft", "known_error": "We have no test on magnets, and in our tests on 54 other crystals with direct gaps over 1.2 eV, it missed the refractive index measured below the gap by 3% on average."}, "notes": ["In a magnet one shift for all transitions is crude, and those within an ion's own shell, which colour many such crystals, are missing. r²SCAN misplaces the f levels of Gd, so the transitions from or to them are unreliable.", "The onsets share the error of HSE06's gap. In our tests on 19 crystals other than halides to which it gave over 6 eV, HSE06 missed the measured gap, mostly an edge of absorption, by 0.65 eV on average, and was usually too narrow.", "The remaining notes are on the crystal's structure and ground state.", "The gap in r²SCAN is typically 20 to 30% too narrow, by our tests.", "r²SCAN can choose the wrong magnetic order, or give one to a crystal that really has none."], "caution": "The crystal's structure or ground state is in some doubt; see the notes after the results.", "structure": {"cell": {"a": 6.947, "c": 6.063}, "sites": [["Gd", "2a", 0, 0, 0], ["Y", "2c", 0, 0.5, 0.25], ["P", "2b", 0, 0, 0.5], ["P", "2d", 0, 0.5, 0.75], ["O", "8i", 0.1749, 0, 0.6568], ["O", "8i", 0.3271, 0, 0.0909]], "relaxed_in": "r²SCAN", "starting_structure": "a guess, made by putting other elements into another crystal's structure, and relaxing or resizing it with learned potentials"}, "values": {"refractive_index_at_long_wavelengths": 1.69, "electronic_permittivity": 2.86, "refractive_index_at_589_nm": 1.7, "refractive_index_at_589_nm_by_polarisation": {"across c": 1.68, "along c": 1.75}, "birefringence_at_long_wavelengths": 0.067, "birefringence_at_589_nm": 0.069, "abbe_number": 89, "onset_of_direct_absorption_at_1_per_μm_eV": 7.9, "onset_above_band_gap_eV": 0.15, "onset_of_direct_absorption_at_10_per_μm_eV": 9.35, "direct_absorption_at_589_nm_per_μm": 0, "efficiency_of_an_ideal_solar_cell_0.5_μm_thick_by_direct_absorption_percent": 0.0}, "ground_state": {"method": "r²SCAN", "program": "dft", "energy_above_hull_meV_per_atom": 2, "magnetic_order": "ferromagnetic", "kind_of_order_is_decided_in_this_method": false}, "notes_on_the_results": {"notes": ["Every transition is moved up by 2.62 eV, which makes the least direct gap 7.84 eV, as in HSE06. The band gap in HSE06 is 7.75 eV, and without phonons nothing is absorbed between the two.", "The transition across r²SCAN's least direct gap, at Γ, is weak: its Kane energy 2|p|²/m is 0.06 eV, as a mean over polarisations (0.09 across c and 0.00 along c). That is summed over the 5 transitions within about 0.03 eV of the lowest. The first transition at that point whose mean Kane energy is 1 eV or more lies 1.84 eV higher.", "The polarisations' onsets lie close together: their spread, from where one reaches 1 per μm to where all do, is 0.01 eV.", "Up to 15 eV, the mean ε₂, smoothed by 0.1 eV, has 5 peaks, of which the lowest in energy and the most prominent are 0.32 at 8.4 eV, 1.7 at 9.8 eV, 4.1 at 11.1 eV and 4.0 at 12.0 eV.", "The remaining notes are on the crystal's structure and ground state.", "The magnetic order is undecided, since the lowest states are too close to rank with confidence."]}, "run_times": {"this_property": ["HSE06 single point with band energies (12 atoms, 32 k-points, bands at 2 k-points, spin-polarised): 48 s on 16 vCPUs (Intel Xeon).", "r²SCAN single point with independent-particle optics (12 atoms, 256 k-points, 98 bands, k·p interpolation between the k-points, spin-polarised): 2.5 min on 4 vCPUs (Intel Xeon).", "r²SCAN single point with independent-particle optics (12 atoms, 256 k-points, 1 k-point for the optics, 39 empty bands, spin-polarised): 2.4 min on 4 vCPUs (Intel Xeon).", "Together these used 32 vCPU-minutes."]}}